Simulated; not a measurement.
{"formula": "Sc5IrCu4", "space_group": "P4/mmm", "property": "relaxed structure and formation energy", "method": {"name": "r²SCAN", "program": "dft", "known_error": "On alloys and other crystals with few anions or none in our tests, it missed measured formation enthalpies by 0.05 eV per atom and volumes by 1.5% on average. Its competing phases and elements may have used any of our builds. Put on one zero, their energies agreed within 0.13 meV per atom in nine of ten, but about one magnetic run in fifty ended in another state."}, "notes": ["A learned potential took the relaxation's first steps, and DFT finished it. No distortion of lower symmetry was looked for, except any that an order of spins or orbitals brings, so the crystal may be unstable against one.", "The values with spin–orbit coupling rest on a further run, with no atom moved. All the others leave it out.", "The hull is built from a list of measured and predicted phases of these elements, in the same method. Most of those were relaxed by a learned potential and then loosely by DFT, which in a few left the potential's cell as it was.", "In our tests the cohesive energies of 22 transition metals missed by 0.4 eV per atom on average, and a compound carries its elements' errors in proportion.", "The states at the Fermi level are averaged over about 0.1 eV.", "A label such as Sc1 counts that element's sites, in the structure's order.", "The formation energy is relative to hcp Sc (ferromagnetic in r²SCAN, unlike the real metal; the moments lower that metal by about 40 meV per Sc atom), fcc Ir and fcc Cu.", "Our list of phases has no other structure of this formula, so none was compared."], "structure": {"cell": {"a": 3.21, "c": 16.368}, "sites": [["Sc", "1a", 0, 0, 0], ["Sc", "2g", 0, 0, 0.2001], ["Sc", "2g", 0, 0, 0.4009], ["Ir", "1d", 0.5, 0.5, 0.5], ["Cu", "2h", 0.5, 0.5, 0.0984], ["Cu", "2h", 0.5, 0.5, 0.3001]], "relaxed_in": "r²SCAN", "before_relaxation": {"source": "a calculated one from the Alexandria database", "space_group": "P4/mmm", "cell": {"a": 3.239, "c": 16.409}, "sites": [["Sc", "1a", 0, 0, 0], ["Sc", "2g", 0, 0, 0.2012], ["Sc", "2g", 0, 0, 0.4014], ["Ir", "1d", 0.5, 0.5, 0.5], ["Cu", "2h", 0.5, 0.5, 0.0991], ["Cu", "2h", 0.5, 0.5, 0.2997]]}}, "values": {"formation_energy_eV_per_atom": -0.443, "energy_above_hull_meV_per_atom": 20, "cohesive_energy_eV_per_atom": 4.73, "band_gap_eV": 0.0, "states_at_fermi_level_per_eV_per_atom": 0.6, "unenhanced_sommerfeld_coefficient_mJ_per_K2_per_mol_of_atoms": 1.41, "density_g_per_cm3": 6.61, "volume_Å3_per_atom": 16.87, "magnetic_order": "none", "formation_energy_with_spin_orbit_eV_per_atom": -0.439, "band_gap_with_spin_orbit_eV": 0.0, "states_at_fermi_level_with_spin_orbit_per_eV_per_atom": 0.59, "dimensions_of_bonding": 3, "is_polar": false, "nearest_neighbours_Å": {"Sc–Cu": 2.78, "Sc–Ir": 2.79}, "neighbours": {"Sc1": "8 Cu at 2.78 Å and 6 Sc (4 at 3.21 and 2 at 3.28 Å)", "Sc2": "8 Cu (4 at 2.80 and 4 at 2.81 Å) and 6 Sc (4 at 3.21, 1 at 3.28 and 1 at 3.29 Å)", "Sc3": "4 Ir at 2.79 Å, 4 Cu at 2.81 Å and 6 Sc (4 at 3.21, 1 at 3.24 and 1 at 3.29 Å)", "Ir": "8 Sc at 2.79 Å, 4 Ir at 3.21 Å and 2 Cu at 3.27 Å", "Cu1": "8 Sc (4 at 2.78 and 4 at 2.81 Å) and 6 Cu (4 at 3.21, 1 at 3.22 and 1 at 3.30 Å)", "Cu2": "8 Sc (4 at 2.80 and 4 at 2.81 Å), 5 Cu (4 at 3.21 and 1 at 3.30 Å) and 1 Ir at 3.27 Å"}, "lowest_mixture_of_other_formulas": [{"formula": "Sc4IrCu3", "space_group": "R-3m", "share_of_atoms": 0.8, "formation_energy_eV_per_atom": -0.511, "structure_is_by_analogy": true}, {"formula": "ScCu", "space_group": "Pm-3m", "share_of_atoms": 0.2, "formation_energy_eV_per_atom": -0.27, "structure_is_from": "the Materials Project"}], "energy_above_that_mixture_meV_per_atom": 20}, "notes_on_the_results": {"notes": ["No lower state came from starting with parallel or opposed spins."]}, "run_times": {"relaxation_and_ground_state": ["The learned potential PET-MAD, first guess at the structure, which DFT may not use (10 atoms): 12 s on 4 vCPUs (Intel Xeon).", "r²SCAN single point, 7 runs (10 atoms): from 11 s (256 k-points, light settings) to 24 s (484 k-points) on 4 vCPUs (AMD EPYC), summing to 2.1 min.", "r²SCAN single point, 4 runs (20 atoms, 128 k-points, spin-polarised, light settings): 9 to 24 s each on 16 vCPUs (AMD EPYC), summing to 65 s.", "r²SCAN relaxation, 2 runs (10 atoms): 10 s (484 k-points, 4 steps) and 11 s (256 k-points, 5 steps) on 16 vCPUs (AMD EPYC).", "r²SCAN single point with band energies (10 atoms, 288 k-points, bands at 145 k-points): 12 s on 16 vCPUs (AMD EPYC).", "r²SCAN single point with density of states (10 atoms, 162 k-points, 1,296-point k-mesh for the density of states): 21 s on 4 vCPUs (AMD EPYC).", "r²SCAN+SOC single point with density of states (10 atoms, 162 k-points, 1,296-point k-mesh for the density of states): 25 s on 16 vCPUs (AMD EPYC).", "Together these used 43 vCPU-minutes."]}}